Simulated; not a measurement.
{"formula": "K2CdZn2O4", "space_group": "C2/m", "property": "electric field gradients and quadrupole couplings", "method": {"name": "r²SCAN", "program": "dft", "known_error": "In our tests on 74 crystals, 83 quadrupole couplings of various elements lay typically 10% from the measured ones, and within 25% four times in five, though small ones can be far off."}, "notes": ["The gradients are for atoms at rest. Vzz is the tensor's principal value of largest size. A coupling is the size of eQVzz/h, for the isotope's tabulated quadrupole moment Q (Stone, IAEA, INDC(NDS)-0833, 2021). A site's number counts its element's sites in the structure's order.", "The remaining notes are on the crystal's structure and ground state.", "The gap of an oxide of Zn, Cd, In or tetravalent Sn in r²SCAN is often half the real one."], "caution": "Some of these results are doubtful; see the notes after them.", "values": {"sites": {"K": {"Vzz_1e21_V_per_m2": 1.22, "asymmetry": 0.6, "isotope": "39K", "quadrupole_coupling_size_MHz": 1.78, "highest_NQR_line_MHz": 0.944}, "Cd": {"Vzz_1e21_V_per_m2": 24.4, "asymmetry": 0.18}, "Zn": {"Vzz_1e21_V_per_m2": 6.44, "asymmetry": 0.34, "Vzz_axis": "at 88° to its shortest bond (to O)", "isotope": "67Zn", "quadrupole_coupling_size_MHz": 19.0, "highest_NQR_line_MHz": 5.57}, "O1": {"Vzz_1e21_V_per_m2": 3.0, "asymmetry": 0.65, "isotope": "17O", "quadrupole_coupling_size_MHz": 1.86, "highest_NQR_line_MHz": 0.521}, "O2": {"Vzz_1e21_V_per_m2": 2.26, "asymmetry": 0.93, "isotope": "17O", "quadrupole_coupling_size_MHz": 1.4, "highest_NQR_line_MHz": 0.374}}}, "structure": {"cell": {"a": 13.612, "b": 3.356, "c": 6.236, "beta": 108.03}, "sites": [["K", "4i", 0.1235, 0, 0.5292], ["Cd", "2a", 0, 0, 0], ["Zn", "4i", 0.3278, 0, 1.0002], ["O", "4i", 0.217, 0, 0.1718], ["O", "4i", 0.4663, 0, 0.2117]], "relaxed_in": "r²SCAN", "starting_structure": "a calculated one from the Alexandria database"}, "ground_state": {"method": "r²SCAN", "program": "dft", "energy_above_hull_meV_per_atom": 23, "magnetic_order": "none"}, "notes_on_the_results": {"notes": ["Where the asymmetry is near 1, Vzz's sign and axis say little."]}, "run_times": {"this_property": ["r²SCAN single point with electric field gradients (9 atoms, 288 k-points): 23 s on 4 vCPUs (Intel Xeon)."]}}